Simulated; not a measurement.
{"material": "amorphous Si₀.₉B₀.₁O₁.₄₂N₀.₃₅ on GaN", "family": "amorphous insulators on GaN and silicon carbide", "design": {"channel": "GaN", "host": "Si", "guest": "B", "share": 0.1, "nitrogen": 0.2}, "what": "one periodic stack of amorphous Si₀.₉B₀.₁O₁.₄₂N₀.₃₅ and GaN(0001), with two interfaces", "formula": "Ga120B5H18N139O76Si44", "method": "Quenched from the melt with the learned potential PET-MAD, and partly relaxed in r²SCAN with the channel's inner planes held. The barriers use this stack's line-up, HSE06 edges for the channel, and dielectric-dependent PBE0 edges for the vibrating glass. The channel is two mirrored halves, whose backs are capped with hydrogen and face each other across a gap.", "check_against_measurements": {"summary": "Barriers for holes were compared with 18 photoemission values from three groups, mostly of simple oxides on GaN. A change of insulator within one group's values was 0.63 eV off, against 1.03 eV for predicting no change, but among the metal oxides alone it was hardly better than predicting no change. Barriers for electrons failed the same check (1.6 eV off, no better than no change), and oxynitrides, the interface's own dipole and the other properties are unchecked.", "properties": {"barrier for holes": {"bar": "missed, with an error in a change of 0.63 eV, where 0.5 was allowed and predicting no change gives 1.03", "least_change_taken_as_resolved": "0.65 eV"}}, "failed": {"barrier for electrons": "an error in a change of 1.63 eV, against a bar of 0.50 and 1.60 for predicting no change"}}, "known_limit": "Against 12 measured cases on GaN and SiC, ten of this method's conduction edges were within about 0.8 eV, as often high as low. MgO's was about 3 eV too low, and that of an oxide of Al and Ti 1.5 eV too high. So a change in the barrier for electrons between insulators was no better than predicting none.", "caveats": ["By our own rule, a cell is partly crystallised if its cations' strongest Bragg peak is over half a perfect crystal's. Glassy ones have 0.15 to 0.4 of it, and some lie between.", "The hybrid's gaps of these glasses can miss those of real films by about 2 eV either way. Silica's is 9.9 eV against a measured 8.9 (Afanas'ev and Stesmans, 2000), and MgO's barriers on GaN are 2.3 eV for holes and 0.1 for electrons, against a measured 1.2 and 2.8 (Supardan and colleagues, 2019)."], "against_photoemission": "This very pair wasn't compared. In the check's SiO₂ on GaN, the barrier for holes is within 0.1 eV of the median of 2 series of measurements (whose values span 1.2 eV). Nitrogen moves the valence edge, and this design may miss by another amount.", "quench_ps": 13.8, "partly_crystallised": false, "strongest_bragg_peak_of_the_cations": 0.202, "barriers_ev": {"electrons": null, "holes": null}, "r2scan_gap_at_one_k_point_ev": 0.179, "largest_force_left_ev_angstrom": 0.081, "structure_from_learned_potential": {"lattice_angstrom": [[9.567, 5.524, 0.0], [-9.567, 5.524, 0.0], [0.0, 0.0, 48.783]], "sites_fractional": [["Ga", 0.0079, 0.5165, 0.578], ["Ga", 0.1791, 0.8432, 0.5752], ["Ga", 0.0122, 0.9974, 0.5716], ["Ga", 0.1712, 0.3246, 0.5815], ["Ga", 0.3358, 0.6638, 0.5793], ["Ga", 0.3356, 0.1629, 0.5707], ["Ga", 0.5026, 0.4967, 0.5745], ["Ga", 0.6765, 0.8344, 0.5708], ["Ga", 0.5039, 0.007, 0.5733], ["Ga", 0.6769, 0.3379, 0.5721], ["Ga", 0.8435, 0.6778, 0.5756], ["Ga", 0.8304, 0.1647, 0.5782], ["N", 0.1779, 0.6702, 0.5626], ["N", 0.3408, 0.0025, 0.5591], ["N", 0.1723, 0.1725, 0.5607], ["N", 0.3329, 0.4946, 0.5647], ["N", 0.5053, 0.8343, 0.5648], ["N", 0.5057, 0.3343, 0.561], ["N", 0.6665, 0.6634, 0.562], ["N", 0.842, 0.0024, 0.5624], ["N", 0.672, 0.1674, 0.5605], ["N", 0.841, 0.5104, 0.561], ["N", 0.0084, 0.8289, 0.5591], ["N", 0.0048, 0.3359, 0.5677], ["Ga", 0.1677, 0.6668, 0.5229], ["Ga", 0.3331, 0.9992, 0.5203], ["Ga", 0.1674, 0.1689, 0.5213], ["Ga", 0.3318, 0.4985, 0.5235], ["Ga", 0.4985, 0.8323, 0.5223], ["Ga", 0.5013, 0.3338, 0.5212], ["Ga", 0.667, 0.6648, 0.5214], ["Ga", 0.8353, 0.002, 0.5217], ["Ga", 0.6677, 0.1667, 0.5213], ["Ga", 0.8358, 0.5027, 0.5218], ["Ga", 0.0009, 0.8315, 0.5207], ["Ga", 0.0015, 0.3344, 0.5244], ["N", 0.0, 0.5, 0.5088], ["N", 0.1667, 0.8333, 0.5088], ["N", 0.0, 0.0, 0.5088], ["N", 0.1667, 0.3333, 0.5088], ["N", 0.3333, 0.6667, 0.5088], ["N", 0.3333, 0.1667, 0.5088], ["N", 0.5, 0.5, 0.5088], ["N", 0.6667, 0.8333, 0.5088], ["N", 0.5, 0.0, 0.5088], ["N", 0.6667, 0.3333, 0.5088], ["N", 0.8333, 0.6667, 0.5088], ["N", 0.8333, 0.1667, 0.5088], ["Ga", 0.0, 0.5, 0.4687], ["Ga", 0.1667, 0.8333, 0.4687], ["Ga", 0.0, 0.0, 0.4687], ["Ga", 0.1667, 0.3333, 0.4687], ["Ga", 0.3333, 0.6667, 0.4687], ["Ga", 0.3333, 0.1667, 0.4687], ["Ga", 0.5, 0.5, 0.4687], ["Ga", 0.6667, 0.8333, 0.4687], ["Ga", 0.5, 0.0, 0.4687], ["Ga", 0.6667, 0.3333, 0.4687], ["Ga", 0.8333, 0.6667, 0.4687], ["Ga", 0.8333, 0.1667, 0.4687], ["N", 0.1667, 0.6667, 0.4555], ["N", 0.3333, 1.0, 0.4555], ["N", 0.1667, 0.1667, 0.4555], ["N", 0.3333, 0.5, 0.4555], ["N", 0.5, 0.8333, 0.4555], ["N", 0.5, 0.3333, 0.4555], ["N", 0.6667, 0.6667, 0.4555], ["N", 0.8333, 1.0, 0.4555], ["N", 0.6667, 0.1667, 0.4555], ["N", 0.8333, 0.5, 0.4555], ["N", 0.0, 0.8333, 0.4555], ["N", 1.0, 0.3333, 0.4555], ["Ga", 0.1667, 0.6667, 0.4154], ["Ga", 0.3333, 1.0, 0.4154], ["Ga", 0.1667, 0.1667, 0.4154], ["Ga", 0.3333, 0.5, 0.4154], ["Ga", 0.5, 0.8333, 0.4154], ["Ga", 0.5, 0.3333, 0.4154], ["Ga", 0.6667, 0.6667, 0.4154], ["Ga", 0.8333, 1.0, 0.4154], ["Ga", 0.6667, 0.1667, 0.4154], ["Ga", 0.8333, 0.5, 0.4154], ["Ga", 0.0, 0.8333, 0.4154], ["Ga", 1.0, 0.3333, 0.4154], ["N", 0.0, 0.5, 0.4023], ["N", 0.1667, 0.8333, 0.4023], ["N", 0.0, 0.0, 0.4023], ["N", 0.1667, 0.3333, 0.4023], ["N", 0.3333, 0.6667, 0.4023], ["N", 0.3333, 0.1667, 0.4023], ["N", 0.5, 0.5, 0.4023], ["N", 0.6667, 0.8333, 0.4023], ["N", 0.5, 0.0, 0.4023], ["N", 0.6667, 0.3333, 0.4023], ["N", 0.8333, 0.6667, 0.4023], ["N", 0.8333, 0.1667, 0.4023], ["Ga", 0.0, 0.5, 0.3622], ["Ga", 0.1667, 0.8333, 0.3622], ["Ga", 0.0, 0.0, 0.3622], ["Ga", 0.1667, 0.3333, 0.3622], ["Ga", 0.3333, 0.6667, 0.3622], ["Ga", 0.3333, 0.1667, 0.3622], ["Ga", 0.5, 0.5, 0.3622], ["Ga", 0.6667, 0.8333, 0.3622], ["Ga", 0.5, 0.0, 0.3622], ["Ga", 0.6667, 0.3333, 0.3622], ["Ga", 0.8333, 0.6667, 0.3622], ["Ga", 0.8333, 0.1667, 0.3622], ["N", 0.1667, 0.6667, 0.3491], ["N", 0.3333, 1.0, 0.3491], ["N", 0.1667, 0.1667, 0.3491], ["N", 0.3333, 0.5, 0.3491], ["N", 0.5, 0.8333, 0.3491], ["N", 0.5, 0.3333, 0.3491], ["N", 0.6667, 0.6667, 0.3491], ["N", 0.8333, 1.0, 0.3491], ["N", 0.6667, 0.1667, 0.3491], ["N", 0.8333, 0.5, 0.3491], ["N", 0.0, 0.8333, 0.3491], ["N", 1.0, 0.3333, 0.3491], ["H", 0.3333, 1.0, 0.3282], ["H", 0.1667, 0.1667, 0.3282], ["H", 0.3333, 0.5, 0.3282], ["H", 0.5, 0.8333, 0.3282], ["H", 0.6667, 0.6667, 0.3282], ["H", 0.6667, 0.1667, 0.3282], ["H", 0.8333, 0.5, 0.3282], ["H", 0.0, 0.8333, 0.3282], ["H", 1.0, 0.3333, 0.3282], ["Ga", 0.002, 0.497, 0.0006], ["Ga", 0.1742, 0.8369, 0.9984], ["Ga", 0.0104, 0.0035, 0.9996], ["Ga", 0.1683, 0.3357, 0.0007], ["Ga", 0.3287, 0.6689, 0.0058], ["Ga", 0.3478, 0.1715, 0.0029], ["Ga", 0.4962, 0.5068, 0.0001], ["Ga", 0.6683, 0.8397, 0.0043], ["Ga", 0.5075, 0.012, 0.9963], ["Ga", 0.6588, 0.3288, 0.004], ["Ga", 0.8398, 0.6686, 0.999], ["Ga", 0.8352, 0.1736, 0.9992], ["N", 0.1631, 0.668, 0.014], ["N", 0.3379, 0.0001, 0.0135], ["N", 0.1772, 0.1738, 0.0128], ["N", 0.329, 0.5029, 0.0145], ["N", 0.499, 0.8364, 0.0121], ["N", 0.5017, 0.3486, 0.0154], ["N", 0.6695, 0.671, 0.0113], ["N", 0.8392, 0.0042, 0.0114], ["N", 0.6708, 0.1679, 0.0148], ["N", 0.8331, 0.4977, 0.0122], ["N", 0.0057, 0.8344, 0.0125], ["N", 0.0036, 0.3312, 0.0143], ["Ga", 0.1648, 0.6671, 0.054], ["Ga", 0.334, 0.9991, 0.0532], ["Ga", 0.1682, 0.168, 0.0533], ["Ga", 0.3323, 0.4989, 0.0544], ["Ga", 0.5, 0.8354, 0.0538], ["Ga", 0.4999, 0.3351, 0.0546], ["Ga", 0.6672, 0.6659, 0.0532], ["Ga", 0.8358, 0.0025, 0.0532], ["Ga", 0.6671, 0.1658, 0.0538], ["Ga", 0.8338, 0.4998, 0.0531], ["Ga", 0.0016, 0.8335, 0.0527], ["Ga", 0.0003, 0.3328, 0.0537], ["N", 0.0, 0.5, 0.0664], ["N", 0.1667, 0.8333, 0.0664], ["N", 0.0, 0.0, 0.0664], ["N", 0.1667, 0.3333, 0.0664], ["N", 0.3333, 0.6667, 0.0664], ["N", 0.3333, 0.1667, 0.0664], ["N", 0.5, 0.5, 0.0664], ["N", 0.6667, 0.8333, 0.0664], ["N", 0.5, 0.0, 0.0664], ["N", 0.6667, 0.3333, 0.0664], ["N", 0.8333, 0.6667, 0.0664], ["N", 0.8333, 0.1667, 0.0664], ["Ga", 0.0, 0.5, 0.1065], ["Ga", 0.1667, 0.8333, 0.1065], ["Ga", 0.0, 0.0, 0.1065], ["Ga", 0.1667, 0.3333, 0.1065], ["Ga", 0.3333, 0.6667, 0.1065], ["Ga", 0.3333, 0.1667, 0.1065], ["Ga", 0.5, 0.5, 0.1065], ["Ga", 0.6667, 0.8333, 0.1065], ["Ga", 0.5, 0.0, 0.1065], ["Ga", 0.6667, 0.3333, 0.1065], ["Ga", 0.8333, 0.6667, 0.1065], ["Ga", 0.8333, 0.1667, 0.1065], ["N", 0.1667, 0.6667, 0.1196], ["N", 0.3333, 1.0, 0.1196], ["N", 0.1667, 0.1667, 0.1196], ["N", 0.3333, 0.5, 0.1196], ["N", 0.5, 0.8333, 0.1196], ["N", 0.5, 0.3333, 0.1196], ["N", 0.6667, 0.6667, 0.1196], ["N", 0.8333, 1.0, 0.1196], ["N", 0.6667, 0.1667, 0.1196], ["N", 0.8333, 0.5, 0.1196], ["N", 0.0, 0.8333, 0.1196], ["N", 1.0, 0.3333, 0.1196], ["Ga", 0.1667, 0.6667, 0.1597], ["Ga", 0.3333, 1.0, 0.1597], ["Ga", 0.1667, 0.1667, 0.1597], ["Ga", 0.3333, 0.5, 0.1597], ["Ga", 0.5, 0.8333, 0.1597], ["Ga", 0.5, 0.3333, 0.1597], ["Ga", 0.6667, 0.6667, 0.1597], ["Ga", 0.8333, 1.0, 0.1597], ["Ga", 0.6667, 0.1667, 0.1597], ["Ga", 0.8333, 0.5, 0.1597], ["Ga", 0.0, 0.8333, 0.1597], ["Ga", 1.0, 0.3333, 0.1597], ["N", 0.0, 0.5, 0.1728], ["N", 0.1667, 0.8333, 0.1728], ["N", 0.0, 0.0, 0.1728], ["N", 0.1667, 0.3333, 0.1728], ["N", 0.3333, 0.6667, 0.1728], ["N", 0.3333, 0.1667, 0.1728], ["N", 0.5, 0.5, 0.1728], ["N", 0.6667, 0.8333, 0.1728], ["N", 0.5, 0.0, 0.1728], ["N", 0.6667, 0.3333, 0.1728], ["N", 0.8333, 0.6667, 0.1728], ["N", 0.8333, 0.1667, 0.1728], ["Ga", 0.0, 0.5, 0.213], ["Ga", 0.1667, 0.8333, 0.213], ["Ga", 0.0, 0.0, 0.213], ["Ga", 0.1667, 0.3333, 0.213], ["Ga", 0.3333, 0.6667, 0.213], ["Ga", 0.3333, 0.1667, 0.213], ["Ga", 0.5, 0.5, 0.213], ["Ga", 0.6667, 0.8333, 0.213], ["Ga", 0.5, 0.0, 0.213], ["Ga", 0.6667, 0.3333, 0.213], ["Ga", 0.8333, 0.6667, 0.213], ["Ga", 0.8333, 0.1667, 0.213], ["N", 0.1667, 0.6667, 0.2261], ["N", 0.3333, 1.0, 0.2261], ["N", 0.1667, 0.1667, 0.2261], ["N", 0.3333, 0.5, 0.2261], ["N", 0.5, 0.8333, 0.2261], ["N", 0.5, 0.3333, 0.2261], ["N", 0.6667, 0.6667, 0.2261], ["N", 0.8333, 1.0, 0.2261], ["N", 0.6667, 0.1667, 0.2261], ["N", 0.8333, 0.5, 0.2261], ["N", 0.0, 0.8333, 0.2261], ["N", 1.0, 0.3333, 0.2261], ["H", 0.3333, 1.0, 0.247], ["H", 0.1667, 0.1667, 0.247], ["H", 0.3333, 0.5, 0.247], ["H", 0.5, 0.8333, 0.247], ["H", 0.6667, 0.6667, 0.247], ["H", 0.6667, 0.1667, 0.247], ["H", 0.8333, 0.5, 0.247], ["H", 0.0, 0.8333, 0.247], ["H", 1.0, 0.3333, 0.247], ["Si", 0.9888, 0.5236, 0.9073], ["O", 0.158, 0.0026, 0.7793], ["O", 0.1505, 0.6633, 0.8366], ["O", 0.7, 0.6463, 0.9201], ["O", 0.6851, 0.104, 0.6597], ["Si", 0.0098, 0.3492, 0.9484], ["N", 0.5989, 0.5253, 0.7627], ["O", 0.0302, 0.7999, 0.6453], ["N", 0.8907, 0.6769, 0.8458], ["O", 0.1453, 0.1538, 0.6738], ["O", 0.768, 0.8498, 0.8815], ["Si", 0.5075, 0.4523, 0.7331], ["Si", 0.8307, 0.7387, 0.822], ["O", 0.9473, 0.3131, 0.7912], ["O", 0.152, 0.2969, 0.7707], ["N", 0.7741, 0.1132, 0.6146], ["O", 0.9836, 0.2343, 0.6539], ["O", 0.84, 0.5076, 0.9191], ["Si", 0.4893, 0.5639, 0.8336], ["O", 0.3631, 0.821, 0.8058], ["Si", 0.8569, 0.2177, 0.8944], ["N", 0.9819, 0.3587, 0.9139], ["O", 0.6411, 0.4385, 0.9556], ["O", 0.877, 0.9051, 0.929], ["O", 0.9485, 0.9962, 0.6406], ["O", 0.7273, 0.3549, 0.6075], ["O", 0.4555, 0.6569, 0.7755], ["Si", 0.4638, 0.8511, 0.7799], ["O", 0.5994, 0.6141, 0.6593], ["O", 0.2253, 0.7128, 0.6532], ["B", 0.3564, 0.0102, 0.6224], ["Si", 0.6146, 0.0198, 0.6312], ["O", 0.906, 0.0683, 0.7798], ["O", 0.2615, 0.5275, 0.7416], ["Si", 0.0213, 0.22, 0.7909], ["N", 0.6024, 0.2073, 0.9284], ["O", 0.2377, 0.9344, 0.8719], ["N", 0.5777, 0.8075, 0.9205], ["O", 0.3454, 0.3463, 0.738], ["O", 0.5065, 0.1921, 0.9777], ["N", 0.47, 0.3141, 0.6534], ["Si", 0.1273, 0.7401, 0.6315], ["O", 0.3676, 0.4383, 0.9136], ["O", 0.5229, 0.5652, 0.7103], ["O", 0.5177, 0.3267, 0.8911], ["Si", 0.369, 0.7125, 0.6446], ["B", 0.3537, 0.6436, 0.7551], ["O", 0.6698, 0.8269, 0.6952], ["Si", 0.4319, 0.1665, 0.6723], ["N", 0.9372, 0.7736, 0.7903], ["O", 0.0761, 0.0306, 0.9652], ["O", 0.0173, 0.5782, 0.778], ["Si", 0.5264, 0.2746, 0.9488], ["O", 0.3603, 0.1533, 0.6087], ["Si", 0.7693, 0.5732, 0.9383], ["O", 0.1351, 0.9093, 0.9254], ["O", 0.8476, 0.5881, 0.7439], ["Si", 0.2086, 0.3596, 0.7411], ["N", 0.3789, 0.8789, 0.9141], ["O", 0.3708, 0.2615, 0.947], ["Si", 0.462, 0.1799, 0.7205], ["N", 0.6215, 0.9763, 0.7805], ["Si", 0.3626, 0.2852, 0.6252], ["N", 0.9331, 0.1389, 0.8745], ["Si", 0.7517, 0.9678, 0.7656], ["O", 0.3376, 0.6251, 0.6162], ["O", 0.5963, 0.0053, 0.9642], ["Si", 0.8354, 0.213, 0.6447], ["O", 0.8991, 0.4567, 0.8252], ["O", 0.5194, 0.8562, 0.6378], ["O", 0.8289, 0.7633, 0.6083], ["O", 0.5007, 0.0918, 0.8766], ["O", 0.4339, 0.5109, 0.9653], ["B", 0.4796, 0.8385, 0.9184], ["O", 0.1122, 0.1325, 0.9151], ["Si", 0.3168, 0.73, 0.8341], ["Si", 0.9052, 0.4322, 0.7933], ["O", 0.2914, 0.1473, 0.8358], ["O", 0.8679, 0.6756, 0.9622], ["N", 0.1251, 0.6546, 0.9211], ["Si", 0.0702, 0.1176, 0.7038], ["Si", 0.2555, 0.2738, 0.8337], ["O", 0.386, 0.63, 0.8332], ["Si", 0.9763, 0.6893, 0.7642], ["O", 0.5342, 0.143, 0.6944], ["N", 0.8528, 0.2216, 0.9618], ["Si", 0.6114, 0.6618, 0.78], ["N", 0.5829, 0.3459, 0.7312], ["Si", 0.2111, 0.8138, 0.9324], ["O", 0.165, 0.3361, 0.9568], ["Si", 0.1835, 0.9969, 0.8487], ["Si", 0.9679, 0.8761, 0.6255], ["Si", 0.8419, 0.4667, 0.6283], ["O", 0.1172, 0.9013, 0.8229], ["O", 0.3506, 0.1861, 0.6988], ["O", 0.1022, 0.2212, 0.8198], ["O", 0.757, 0.992, 0.7325], ["Si", 0.0716, 0.1601, 0.6453], ["O", 0.5025, 0.0464, 0.6123], ["Si", 0.5521, 0.6735, 0.685], ["Si", 0.5995, 0.2329, 0.8934], ["O", 0.7539, 0.5283, 0.6438], ["B", 0.7767, 0.9421, 0.7084], ["O", 0.3867, 0.4074, 0.8201], ["O", 0.4951, 0.4491, 0.6137], ["O", 0.5093, 0.5305, 0.8654], ["O", 0.3607, 0.7698, 0.7534], ["B", 0.0711, 0.8971, 0.7967], ["N", 0.6427, 0.6528, 0.8145], ["O", 0.7537, 0.2712, 0.8811], ["O", 0.3993, 0.8333, 0.8596], ["N", 0.2507, 0.8701, 0.6112], ["O", 0.8655, 0.3701, 0.6499], ["O", 0.36, 0.0353, 0.6511], ["O", 0.7523, 0.3811, 0.7786], ["Si", 0.332, 0.3884, 0.945], ["O", 0.4092, 0.663, 0.6734], ["O", 0.06, 0.0177, 0.8662], ["N", 0.2504, 0.2986, 0.8694], ["Si", 0.1867, 0.9794, 0.7472], ["O", 0.8568, 0.9007, 0.8315], ["O", 0.3577, 0.0597, 0.7426], ["O", 0.9834, 0.526, 0.8746], ["N", 0.9992, 0.5893, 0.6139], ["Si", 0.0462, 0.9847, 0.9337], ["Si", 0.3796, 0.9328, 0.8807], ["O", 0.7515, 0.0912, 0.915], ["O", 0.9065, 0.0105, 0.6971], ["O", 0.0849, 0.9766, 0.6035], ["Si", 0.4168, 0.3973, 0.8852], ["Si", 0.8816, 0.9668, 0.8618], ["O", 0.2534, 0.8414, 0.965], ["Si", 0.6975, 0.1289, 0.9432], ["O", 0.1055, 0.8082, 0.746], ["O", 0.7279, 0.8085, 0.7675], ["Si", 0.592, 0.4823, 0.6442], ["Si", 0.0996, 0.1722, 0.8839], ["O", 0.0569, 0.4901, 0.9657], ["O", 0.099, 0.2662, 0.7176], ["Si", 0.9798, 0.5924, 0.8454], ["Si", 0.7039, 0.4532, 0.7554], ["O", 0.1152, 0.0378, 0.7262], ["Si", 0.7252, 0.8029, 0.9137], ["N", 0.2009, 0.2688, 0.6214]]}, "structure_after_r2scan": {"lattice_angstrom": [[9.567, 5.524, 0.0], [-9.567, 5.524, 0.0], [0.0, 0.0, 48.783]], "sites_fractional": [["Ga", 0.0032, 0.5154, 0.5781], ["Ga", 0.1757, 0.8403, 0.5748], ["Ga", 0.0098, 0.9976, 0.5716], ["Ga", 0.1665, 0.3228, 0.5816], ["Ga", 0.3332, 0.6625, 0.5791], ["Ga", 0.3333, 0.1617, 0.5707], ["Ga", 0.4986, 0.4939, 0.5748], ["Ga", 0.6775, 0.8311, 0.573], ["Ga", 0.5013, 0.0052, 0.5738], ["Ga", 0.6732, 0.3363, 0.5718], ["Ga", 0.8402, 0.6754, 0.5756], ["Ga", 0.8247, 0.1613, 0.5785], ["N", 0.1746, 0.668, 0.5626], ["N", 0.3388, 0.001, 0.5591], ["N", 0.1706, 0.1718, 0.5607], ["N", 0.33, 0.4932, 0.5647], ["N", 0.5054, 0.8331, 0.5652], ["N", 0.5023, 0.3327, 0.5609], ["N", 0.6625, 0.6596, 0.5618], ["N", 0.8391, 0.0011, 0.5626], ["N", 0.6684, 0.1659, 0.5605], ["N", 0.838, 0.5083, 0.5607], ["N", 0.0053, 0.8283, 0.5593], ["N", 0.0004, 0.3342, 0.5679], ["Ga", 0.1673, 0.6664, 0.523], ["Ga", 0.3333, 0.9992, 0.5204], ["Ga", 0.1671, 0.1689, 0.5214], ["Ga", 0.3313, 0.4982, 0.5237], ["Ga", 0.4992, 0.8323, 0.5229], ["Ga", 0.5009, 0.3339, 0.5213], ["Ga", 0.6664, 0.6648, 0.5216], ["Ga", 0.8343, 0.0014, 0.522], ["Ga", 0.6672, 0.1664, 0.5214], ["Ga", 0.8355, 0.5025, 0.5217], ["Ga", 0.0006, 0.8314, 0.5209], ["Ga", 0.0007, 0.334, 0.5246], ["N", 0.0, 0.5, 0.5088], ["N", 0.1667, 0.8333, 0.5088], ["N", 0.0, 0.0, 0.5088], ["N", 0.1667, 0.3333, 0.5088], ["N", 0.3333, 0.6667, 0.5088], ["N", 0.3333, 0.1667, 0.5088], ["N", 0.5, 0.5, 0.5088], ["N", 0.6667, 0.8333, 0.5088], ["N", 0.5, 0.0, 0.5088], ["N", 0.6667, 0.3333, 0.5088], ["N", 0.8333, 0.6667, 0.5088], ["N", 0.8333, 0.1667, 0.5088], ["Ga", 0.0, 0.5, 0.4687], ["Ga", 0.1667, 0.8333, 0.4687], ["Ga", 0.0, 0.0, 0.4687], ["Ga", 0.1667, 0.3333, 0.4687], ["Ga", 0.3333, 0.6667, 0.4687], ["Ga", 0.3333, 0.1667, 0.4687], ["Ga", 0.5, 0.5, 0.4687], ["Ga", 0.6667, 0.8333, 0.4687], ["Ga", 0.5, 0.0, 0.4687], ["Ga", 0.6667, 0.3333, 0.4687], ["Ga", 0.8333, 0.6667, 0.4687], ["Ga", 0.8333, 0.1667, 0.4687], ["N", 0.1667, 0.6667, 0.4555], ["N", 0.3333, 1.0, 0.4555], ["N", 0.1667, 0.1667, 0.4555], ["N", 0.3333, 0.5, 0.4555], ["N", 0.5, 0.8333, 0.4555], ["N", 0.5, 0.3333, 0.4555], ["N", 0.6667, 0.6667, 0.4555], ["N", 0.8333, 1.0, 0.4555], ["N", 0.6667, 0.1667, 0.4555], ["N", 0.8333, 0.5, 0.4555], ["N", 0.0, 0.8333, 0.4555], ["N", 1.0, 0.3333, 0.4555], ["Ga", 0.1667, 0.6667, 0.4154], ["Ga", 0.3333, 1.0, 0.4154], ["Ga", 0.1667, 0.1667, 0.4154], ["Ga", 0.3333, 0.5, 0.4154], ["Ga", 0.5, 0.8333, 0.4154], ["Ga", 0.5, 0.3333, 0.4154], ["Ga", 0.6667, 0.6667, 0.4154], ["Ga", 0.8333, 1.0, 0.4154], ["Ga", 0.6667, 0.1667, 0.4154], ["Ga", 0.8333, 0.5, 0.4154], ["Ga", 0.0, 0.8333, 0.4154], ["Ga", 1.0, 0.3333, 0.4154], ["N", 0.0, 0.5, 0.4023], ["N", 0.1667, 0.8333, 0.4023], ["N", 0.0, 0.0, 0.4023], ["N", 0.1667, 0.3333, 0.4023], ["N", 0.3333, 0.6667, 0.4023], ["N", 0.3333, 0.1667, 0.4023], ["N", 0.5, 0.5, 0.4023], ["N", 0.6667, 0.8333, 0.4023], ["N", 0.5, 0.0, 0.4023], ["N", 0.6667, 0.3333, 0.4023], ["N", 0.8333, 0.6667, 0.4023], ["N", 0.8333, 0.1667, 0.4023], ["Ga", 0.0, 0.5, 0.3622], ["Ga", 0.1667, 0.8333, 0.3622], ["Ga", 0.0, 0.0, 0.3622], ["Ga", 0.1667, 0.3333, 0.3622], ["Ga", 0.3333, 0.6667, 0.3622], ["Ga", 0.3333, 0.1667, 0.3622], ["Ga", 0.5, 0.5, 0.3622], ["Ga", 0.6667, 0.8333, 0.3622], ["Ga", 0.5, 0.0, 0.3622], ["Ga", 0.6667, 0.3333, 0.3622], ["Ga", 0.8333, 0.6667, 0.3622], ["Ga", 0.8333, 0.1667, 0.3622], ["N", 0.1667, 0.6667, 0.3491], ["N", 0.3333, 1.0, 0.3491], ["N", 0.1667, 0.1667, 0.3491], ["N", 0.3333, 0.5, 0.3491], ["N", 0.5, 0.8333, 0.3491], ["N", 0.5, 0.3333, 0.3491], ["N", 0.6667, 0.6667, 0.3491], ["N", 0.8333, 1.0, 0.3491], ["N", 0.6667, 0.1667, 0.3491], ["N", 0.8333, 0.5, 0.3491], ["N", 0.0, 0.8333, 0.3491], ["N", 1.0, 0.3333, 0.3491], ["H", 0.3333, 1.0, 0.3282], ["H", 0.1667, 0.1667, 0.3282], ["H", 0.3333, 0.5, 0.3282], ["H", 0.5, 0.8333, 0.3282], ["H", 0.6667, 0.6667, 0.3282], ["H", 0.6667, 0.1667, 0.3282], ["H", 0.8333, 0.5, 0.3282], ["H", 0.0, 0.8333, 0.3282], ["H", 1.0, 0.3333, 0.3282], ["Ga", 0.9974, 0.4948, 0.0002], ["Ga", 0.1687, 0.8346, 0.9979], ["Ga", 0.0042, 0.001, 0.9994], ["Ga", 0.162, 0.3335, 0.9993], ["Ga", 0.3247, 0.6663, 0.0045], ["Ga", 0.3431, 0.1696, 0.0022], ["Ga", 0.4899, 0.5034, 0.9991], ["Ga", 0.6636, 0.8382, 0.0035], ["Ga", 0.5013, 0.0101, 0.9963], ["Ga", 0.6535, 0.3276, 0.0029], ["Ga", 0.8337, 0.6667, 0.9985], ["Ga", 0.8289, 0.1717, 0.9987], ["N", 0.1595, 0.666, 0.0138], ["N", 0.3324, 0.9977, 0.0135], ["N", 0.1725, 0.1718, 0.0123], ["N", 0.3238, 0.5004, 0.0142], ["N", 0.4945, 0.8339, 0.0123], ["N", 0.4972, 0.3469, 0.0152], ["N", 0.6632, 0.6685, 0.0112], ["N", 0.834, 0.0027, 0.0116], ["N", 0.6654, 0.1668, 0.0147], ["N", 0.8287, 0.4964, 0.0119], ["N", 0.0004, 0.8322, 0.0124], ["N", 0.9986, 0.3287, 0.0142], ["Ga", 0.1646, 0.6669, 0.0536], ["Ga", 0.3335, 0.9989, 0.053], ["Ga", 0.1679, 0.1681, 0.0528], ["Ga", 0.3316, 0.4987, 0.0538], ["Ga", 0.4991, 0.8348, 0.0534], ["Ga", 0.4994, 0.335, 0.0543], ["Ga", 0.6662, 0.6656, 0.0527], ["Ga", 0.835, 0.0022, 0.0528], ["Ga", 0.6666, 0.1659, 0.0535], ["Ga", 0.833, 0.4994, 0.0527], ["Ga", 0.001, 0.8332, 0.0524], ["Ga", 0.0, 0.3324, 0.0533], ["N", 0.0, 0.5, 0.0664], ["N", 0.1667, 0.8333, 0.0664], ["N", 0.0, 0.0, 0.0664], ["N", 0.1667, 0.3333, 0.0664], ["N", 0.3333, 0.6667, 0.0664], ["N", 0.3333, 0.1667, 0.0664], ["N", 0.5, 0.5, 0.0664], ["N", 0.6667, 0.8333, 0.0664], ["N", 0.5, 0.0, 0.0664], ["N", 0.6667, 0.3333, 0.0664], ["N", 0.8333, 0.6667, 0.0664], ["N", 0.8333, 0.1667, 0.0664], ["Ga", 0.0, 0.5, 0.1065], ["Ga", 0.1667, 0.8333, 0.1065], ["Ga", 0.0, 0.0, 0.1065], ["Ga", 0.1667, 0.3333, 0.1065], ["Ga", 0.3333, 0.6667, 0.1065], ["Ga", 0.3333, 0.1667, 0.1065], ["Ga", 0.5, 0.5, 0.1065], ["Ga", 0.6667, 0.8333, 0.1065], ["Ga", 0.5, 0.0, 0.1065], ["Ga", 0.6667, 0.3333, 0.1065], ["Ga", 0.8333, 0.6667, 0.1065], ["Ga", 0.8333, 0.1667, 0.1065], ["N", 0.1667, 0.6667, 0.1196], ["N", 0.3333, 1.0, 0.1196], ["N", 0.1667, 0.1667, 0.1196], ["N", 0.3333, 0.5, 0.1196], ["N", 0.5, 0.8333, 0.1196], ["N", 0.5, 0.3333, 0.1196], ["N", 0.6667, 0.6667, 0.1196], ["N", 0.8333, 1.0, 0.1196], ["N", 0.6667, 0.1667, 0.1196], ["N", 0.8333, 0.5, 0.1196], ["N", 0.0, 0.8333, 0.1196], ["N", 1.0, 0.3333, 0.1196], ["Ga", 0.1667, 0.6667, 0.1597], ["Ga", 0.3333, 1.0, 0.1597], ["Ga", 0.1667, 0.1667, 0.1597], ["Ga", 0.3333, 0.5, 0.1597], ["Ga", 0.5, 0.8333, 0.1597], ["Ga", 0.5, 0.3333, 0.1597], ["Ga", 0.6667, 0.6667, 0.1597], ["Ga", 0.8333, 1.0, 0.1597], ["Ga", 0.6667, 0.1667, 0.1597], ["Ga", 0.8333, 0.5, 0.1597], ["Ga", 0.0, 0.8333, 0.1597], ["Ga", 1.0, 0.3333, 0.1597], ["N", 0.0, 0.5, 0.1728], ["N", 0.1667, 0.8333, 0.1728], ["N", 0.0, 0.0, 0.1728], ["N", 0.1667, 0.3333, 0.1728], ["N", 0.3333, 0.6667, 0.1728], ["N", 0.3333, 0.1667, 0.1728], ["N", 0.5, 0.5, 0.1728], ["N", 0.6667, 0.8333, 0.1728], ["N", 0.5, 0.0, 0.1728], ["N", 0.6667, 0.3333, 0.1728], ["N", 0.8333, 0.6667, 0.1728], ["N", 0.8333, 0.1667, 0.1728], ["Ga", 0.0, 0.5, 0.213], ["Ga", 0.1667, 0.8333, 0.213], ["Ga", 0.0, 0.0, 0.213], ["Ga", 0.1667, 0.3333, 0.213], ["Ga", 0.3333, 0.6667, 0.213], ["Ga", 0.3333, 0.1667, 0.213], ["Ga", 0.5, 0.5, 0.213], ["Ga", 0.6667, 0.8333, 0.213], ["Ga", 0.5, 0.0, 0.213], ["Ga", 0.6667, 0.3333, 0.213], ["Ga", 0.8333, 0.6667, 0.213], ["Ga", 0.8333, 0.1667, 0.213], ["N", 0.1667, 0.6667, 0.2261], ["N", 0.3333, 1.0, 0.2261], ["N", 0.1667, 0.1667, 0.2261], ["N", 0.3333, 0.5, 0.2261], ["N", 0.5, 0.8333, 0.2261], ["N", 0.5, 0.3333, 0.2261], ["N", 0.6667, 0.6667, 0.2261], ["N", 0.8333, 1.0, 0.2261], ["N", 0.6667, 0.1667, 0.2261], ["N", 0.8333, 0.5, 0.2261], ["N", 0.0, 0.8333, 0.2261], ["N", 1.0, 0.3333, 0.2261], ["H", 0.3333, 1.0, 0.247], ["H", 0.1667, 0.1667, 0.247], ["H", 0.3333, 0.5, 0.247], ["H", 0.5, 0.8333, 0.247], ["H", 0.6667, 0.6667, 0.247], ["H", 0.6667, 0.1667, 0.247], ["H", 0.8333, 0.5, 0.247], ["H", 0.0, 0.8333, 0.247], ["H", 1.0, 0.3333, 0.247], ["Si", 0.9683, 0.5199, 0.9072], ["O", 0.1174, 0.9825, 0.7782], ["O", 0.1128, 0.6511, 0.8363], ["O", 0.6759, 0.638, 0.9203], ["O", 0.6722, 0.1083, 0.6599], ["Si", 0.993, 0.3443, 0.9474], ["N", 0.555, 0.5065, 0.763], ["O", 0.0138, 0.7994, 0.6449], ["N", 0.8535, 0.6664, 0.8462], ["O", 0.1179, 0.1364, 0.6736], ["O", 0.7406, 0.84, 0.8813], ["Si", 0.4621, 0.4262, 0.7341], ["Si", 0.793, 0.7243, 0.8219], ["O", 0.8943, 0.2876, 0.7937], ["O", 0.0988, 0.2871, 0.7697], ["N", 0.7608, 0.1119, 0.6148], ["O", 0.9714, 0.2355, 0.6534], ["O", 0.818, 0.4991, 0.9198], ["Si", 0.4519, 0.5497, 0.8328], ["O", 0.3222, 0.7982, 0.8042], ["Si", 0.8356, 0.2111, 0.8937], ["N", 0.9612, 0.3526, 0.9133], ["O", 0.6248, 0.4321, 0.956], ["O", 0.8508, 0.8958, 0.929], ["O", 0.9265, 0.995, 0.6391], ["O", 0.7136, 0.3564, 0.6075], ["O", 0.4163, 0.6452, 0.7744], ["Si", 0.4237, 0.8262, 0.7785], ["O", 0.579, 0.603, 0.6609], ["O", 0.2086, 0.7101, 0.6527], ["B", 0.3438, 0.0085, 0.6222], ["Si", 0.6016, 0.0187, 0.6319], ["O", 0.865, 0.049, 0.7807], ["O", 0.2252, 0.509, 0.7395], ["Si", 0.9762, 0.2026, 0.7913], ["N", 0.5828, 0.1981, 0.9277], ["O", 0.2131, 0.9302, 0.8708], ["N", 0.5507, 0.7974, 0.9205], ["O", 0.3001, 0.3207, 0.7397], ["O", 0.4989, 0.1886, 0.9776], ["N", 0.4566, 0.3061, 0.6539], ["Si", 0.1131, 0.7415, 0.6314], ["O", 0.3433, 0.4218, 0.9129], ["O", 0.478, 0.5354, 0.7102], ["O", 0.4918, 0.3134, 0.8905], ["Si", 0.3533, 0.71, 0.6448], ["B", 0.3119, 0.6257, 0.7532], ["O", 0.6354, 0.8041, 0.6983], ["Si", 0.4121, 0.1565, 0.6732], ["N", 0.8971, 0.7564, 0.7901], ["O", 0.0517, 0.0263, 0.9642], ["O", 0.972, 0.5545, 0.7786], ["Si", 0.512, 0.2679, 0.9485], ["O", 0.3497, 0.1501, 0.6087], ["Si", 0.7495, 0.5684, 0.9381], ["O", 0.1097, 0.9, 0.9253], ["O", 0.8026, 0.5651, 0.7447], ["Si", 0.1657, 0.3398, 0.7404], ["N", 0.3556, 0.8738, 0.913], ["O", 0.3548, 0.252, 0.9479], ["Si", 0.4256, 0.157, 0.7214], ["N", 0.5789, 0.9569, 0.7782], ["Si", 0.3497, 0.2797, 0.6258], ["N", 0.9069, 0.1287, 0.8736], ["Si", 0.7137, 0.9516, 0.765], ["O", 0.3278, 0.6259, 0.6161], ["O", 0.5834, 0.999, 0.9641], ["Si", 0.8227, 0.2141, 0.6447], ["O", 0.8586, 0.4424, 0.8266], ["O", 0.5045, 0.8559, 0.6394], ["O", 0.8152, 0.7666, 0.6069], ["O", 0.4786, 0.0809, 0.8755], ["O", 0.4188, 0.5015, 0.9649], ["B", 0.454, 0.8306, 0.9175], ["O", 0.0858, 0.1211, 0.9142], ["Si", 0.2781, 0.714, 0.8332], ["Si", 0.8595, 0.4121, 0.7949], ["O", 0.2569, 0.1329, 0.8333], ["O", 0.8482, 0.6734, 0.9618], ["N", 0.1037, 0.6471, 0.9212], ["Si", 0.0349, 0.0962, 0.703], ["Si", 0.2216, 0.2595, 0.8322], ["O", 0.3455, 0.6119, 0.8332], ["Si", 0.9329, 0.6669, 0.7647], ["O", 0.5049, 0.124, 0.6959], ["N", 0.8371, 0.2172, 0.9615], ["Si", 0.5729, 0.6475, 0.7794], ["N", 0.539, 0.3214, 0.7333], ["Si", 0.1887, 0.8059, 0.9316], ["O", 0.1507, 0.3282, 0.9569], ["Si", 0.1524, 0.9838, 0.8471], ["Si", 0.952, 0.8766, 0.6253], ["Si", 0.8289, 0.4681, 0.628], ["O", 0.0815, 0.8843, 0.8221], ["O", 0.3242, 0.1735, 0.6986], ["O", 0.0674, 0.2073, 0.8189], ["O", 0.737, 0.9867, 0.7322], ["Si", 0.0546, 0.1561, 0.6451], ["O", 0.4912, 0.0439, 0.6122], ["Si", 0.5215, 0.6538, 0.6864], ["Si", 0.5755, 0.2214, 0.8925], ["O", 0.7401, 0.5282, 0.6438], ["B", 0.7467, 0.9253, 0.7089], ["O", 0.3512, 0.3946, 0.8188], ["O", 0.4827, 0.4435, 0.6142], ["O", 0.4772, 0.5153, 0.8644], ["O", 0.3175, 0.7507, 0.7516], ["B", 0.0318, 0.8788, 0.7962], ["N", 0.6046, 0.6413, 0.8139], ["O", 0.7305, 0.2615, 0.8806], ["O", 0.3659, 0.8217, 0.8579], ["N", 0.2381, 0.8693, 0.6111], ["O", 0.8558, 0.3726, 0.6492], ["O", 0.3444, 0.0305, 0.6509], ["O", 0.706, 0.3633, 0.781], ["Si", 0.3154, 0.3785, 0.9445], ["O", 0.3856, 0.6511, 0.673], ["O", 0.0293, 0.0035, 0.8652], ["N", 0.2223, 0.2832, 0.8683], ["Si", 0.1457, 0.9543, 0.7466], ["O", 0.8213, 0.8888, 0.8308], ["O", 0.3163, 0.0318, 0.7418], ["O", 0.9519, 0.5181, 0.8749], ["N", 0.9844, 0.5926, 0.613], ["Si", 0.0204, 0.9751, 0.9331], ["Si", 0.3526, 0.9234, 0.8793], ["O", 0.7337, 0.0846, 0.9148], ["O", 0.872, 0.9883, 0.6953], ["O", 0.0733, 0.9772, 0.6043], ["Si", 0.3887, 0.3812, 0.8839], ["Si", 0.8517, 0.9549, 0.8609], ["O", 0.238, 0.8401, 0.9641], ["Si", 0.6807, 0.1225, 0.9428], ["O", 0.0616, 0.7832, 0.7459], ["O", 0.6883, 0.7912, 0.7658], ["Si", 0.5767, 0.4755, 0.6453], ["Si", 0.0714, 0.1581, 0.8828], ["O", 0.0471, 0.4836, 0.9656], ["O", 0.0612, 0.2441, 0.7164], ["Si", 0.9423, 0.5818, 0.8458], ["Si", 0.6596, 0.4328, 0.757], ["O", 0.0794, 0.015, 0.7248], ["Si", 0.6986, 0.7941, 0.9134], ["N", 0.1887, 0.2644, 0.6217]]}, "definitions": "The barrier for holes is the channel's valence edge less the insulator's, and that for electrons is the insulator's conduction edge less the channel's. By our own rule, the glass's valence edge passes over one filled level for every 20 anions, which in oxides usually puts it 0.2 to 0.7 eV under the highest, and with nitrogen can put it further. Its conduction edge passes over up to as many empty levels that are spread over fewer than ten atoms.", "notes_on_the_results": {"why_null": "Most of this design's stacks have no gap, so charge can cross their interfaces and pin the line-up. The mean barriers are left null, as are those of each stack with no gap."}, "run_times": ["r²SCAN and HSE06 on the channel's crystal (4 atoms): 11 s on 16 vCPUs (Intel Xeon).", "melt, quench and vibrations of the glass with PET-MAD, 6 runs (119 atoms): 2,211 to 2,917 s each on 4 vCPUs (AMD EPYC).", "r²SCAN relaxation of the glass in the DFT code, 6 runs (119 atoms): 170 to 788 s each on 16 vCPUs (Intel Xeon).", "levels of the glass in the DFT code, once with HSE06 and twice with dielectric-dependent PBE0, 6 runs (119 atoms): 222 to 330 s each on 16 vCPUs (AMD EPYC, Intel Xeon).", "melt and quench of the insulator on the channel with PET-MAD, 10 runs (312 atoms): 1,081 to 2,598 s each on 16 vCPUs (AMD EPYC, Intel Xeon).", "r²SCAN relaxation of the stack in the DFT code, 10 runs (402 atoms): 479 to 1,534 s each on 16 vCPUs (AMD EPYC, Intel Xeon)."]}